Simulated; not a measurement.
{"formula": "Pt(NO3)2", "space_group": "P2_1/c", "property": "relaxed structure and formation energy", "method": {"name": "r²SCAN+rVV10", "program": "dft", "known_error": "On layered crystals in our tests, it missed measured formation enthalpies by 0.08 eV per atom and volumes by 1.9% on average. Its competing phases and elements may have used any of our builds. Put on one zero, their energies agreed within 0.13 meV per atom in nine of ten, but about one magnetic run in fifty ended in another state."}, "notes": ["A learned potential took the relaxation's first steps, and DFT finished it. No distortion of lower symmetry was looked for, except any that an order of spins or orbitals brings, so the crystal may be unstable against one.", "The values with spin–orbit coupling rest on a further run, with no atom moved. All the others leave it out.", "The hull is built from a list of measured and predicted phases of these elements, in the same method. Most of those were relaxed by a learned potential and then loosely by DFT, which in a few left the potential's cell as it was.", "In our tests the cohesive energies of 22 transition metals missed by 0.4 eV per atom on average, and a compound carries its elements' errors in proportion.", "A label such as O1 counts that element's sites, in the structure's order.", "The formation energy is relative to fcc Pt, N₂ molecules and O₂ molecules.", "In our tests on compounds of Rh, Ir, Pd, Pt or Au with oxygen or a halogen, the gap in r²SCAN+rVV10 was typically 30 to 50% narrower than HSE06's, which may itself be too wide.", "With spin–orbit coupling a gap in r²SCAN+rVV10 is usually too narrow, so it needn't be nearer the real one than the gap without."], "caution": "Some of these results are doubtful; see the notes after them.", "structure": {"cell": {"a": 4.717, "b": 5.834, "c": 8.16, "beta": 107.43}, "sites": [["Pt", "2a", 0, 0, 0], ["N", "4e", 0.2938, 0.183, 0.3277], ["O", "4e", 0.038, 0.1906, 0.2107], ["O", "4e", 0.3242, 0.1911, 0.9606], ["O", "4e", 0.4989, 0.0682, 0.3169]], "relaxed_in": "r²SCAN+rVV10", "before_relaxation": {"source": "a guess, made by putting other elements into another crystal's structure, and relaxing or resizing it with learned potentials", "space_group": "P2_1/c", "cell": {"a": 4.894, "b": 6.076, "c": 8.073, "beta": 106.52}, "sites": [["Pt", "2a", 0, 0, 0], ["N", "4e", 0.286, 0.1887, 0.3263], ["O", "4e", 0.0402, 0.1838, 0.2123], ["O", "4e", 0.311, 0.1809, 0.9549], ["O", "4e", 0.4872, 0.0815, 0.3176]]}}, "values": {"formation_energy_eV_per_atom": -0.299, "energy_above_hull_meV_per_atom": 80, "cohesive_energy_eV_per_atom": 3.94, "band_gap_eV": 2.37, "gap_is_direct": true, "least_direct_gap_eV": 2.37, "density_g_per_cm3": 4.95, "volume_Å3_per_atom": 11.9, "magnetic_order": "none", "formation_energy_with_spin_orbit_eV_per_atom": -0.294, "band_gap_with_spin_orbit_eV": 2.2, "least_direct_gap_with_spin_orbit_eV": 2.2, "dimensions_of_bonding": 2, "is_polar": false, "nearest_neighbours_Å": {"N–O": 1.2, "Pt–O": 1.99}, "neighbours": {"Pt": "4 O (2 at 1.99 and 2 at 2.01 Å) [PtO₄ square]", "N": "3 O (1 at 1.20, 1 at 1.28 and 1 at 1.30 Å)", "O1": "1 N at 1.30 Å and 1 Pt at 2.01 Å (N–O–Pt 116°)", "O2": "1 N at 1.28 Å and 1 Pt at 1.99 Å (N–O–Pt 124°)", "O3": "1 N at 1.20 Å"}, "lowest_mixture_of_other_formulas": [{"formula": "N2O4", "space_group": "Im-3", "share_of_atoms": 0.667, "formation_energy_eV_per_atom": -0.233, "structure_is_from": "the Materials Project"}, {"formula": "PtO2", "space_group": "Pnnm", "share_of_atoms": 0.333, "formation_energy_eV_per_atom": -0.671, "structure_is_from": "the Materials Project"}], "energy_above_that_mixture_meV_per_atom": 80}, "notes_on_the_results": {"notes": ["Through its 4 O, Pt shares corners with 4 N. Through its 3 O, N shares corners with 2 Pt.", "The strongest bonds, judged by their lengths, form layers, and the shortest contact between those is O–O at 2.74 Å.", "Learned potentials relaxed some other structures of this formula and put them higher, and DFT didn't calculate them, so one may still be lower.", "No moments survive from a start with parallel spins.", "The band gap is direct, at the zone-boundary point k = (0.5, 0, 0). Here k is in the reciprocal axes of the conventional cell."]}, "run_times": {"relaxation_and_ground_state": ["The learned potential PET-MAD, first guess at the structure, which DFT may not use (18 atoms): 14 s on 4 vCPUs (Intel Xeon).", "r²SCAN+rVV10 single point, 2 runs (18 atoms): 7 s (36 k-points) and 15 s (40 k-points, spin-polarised) on 4 vCPUs (AMD EPYC).", "r²SCAN+rVV10 relaxation, 3 runs (18 atoms): from 11 s (200 k-points, 2 steps) to 16 s (40 k-points, 11 steps) on 16 vCPUs, summing to 39 s.", "r²SCAN+rVV10 single point with band energies (18 atoms, 54 k-points, bands at 102 k-points): 10 s on 16 vCPUs (AMD EPYC).", "r²SCAN+rVV10 single point with band energies (18 atoms, 54 k-points, bands at 5 k-points): 11 s on 4 vCPUs (AMD EPYC).", "r²SCAN+rVV10+SOC single point with band energies, 2 runs (18 atoms, 36 k-points): 10 s (bands at 13 k-points) and 13 s (with a search for the band edges over many further k-points) on 16 vCPUs (AMD EPYC).", "Together these used 22 vCPU-minutes."]}}